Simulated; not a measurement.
{"formula": "La2Pd4SnSb3", "space_group": "P-4m2", "property": "plasma frequency and Fermi velocity", "method": {"name": "r²SCAN", "program": "The DFT code and BoltzTraP2 26.3.1", "known_error": "In our tests on 28 metals, its plasma frequencies missed the measured ones by 13% in the median and were mostly too high, most of all in the magnets Fe and FeSn, at 1.7 and 2.6 times the measured."}, "notes": ["BoltzTraP2 interpolated the bands from 594 irreducible k-points. The sums over the Fermi surface are at 300 K, without spin–orbit coupling. The plasma frequency is Drude's, unscreened. All electrons are taken to have one mean free path λ, which isn't calculated. Correlations that make electrons heavier are left out."], "structure": {"cell": {"a": 4.6, "c": 10.788}, "sites": [["La", "2g", 0, 0.5, 0.2396], ["Pd", "1a", 0, 0, 0], ["Pd", "1b", 0.5, 0.5, 0], ["Pd", "2g", 0, 0.5, 0.6294], ["Sn", "1c", 0.5, 0.5, 0.5], ["Sb", "1d", 0, 0, 0.5], ["Sb", "2g", 0, 0.5, 0.8707]], "relaxed_in": "r²SCAN", "starting_structure": "a calculated one from the Alexandria database"}, "values": {"plasma_frequency_eV": 3.77, "rms_fermi_velocity_1e5_m_per_s": 5.16, "resistivity_times_mean_free_path_1e-16_ohm_m2": 19.5, "lowest_plasma_frequency_eV": 2.75, "highest_plasma_frequency_eV": 4.19, "resistivity_times_mean_free_path_along_best_axis_1e-16_ohm_m2": 16.1, "resistivity_times_mean_free_path_along_worst_axis_1e-16_ohm_m2": 33.7}, "ground_state": {"method": "r²SCAN", "program": "dft", "energy_above_hull_meV_per_atom": 6, "magnetic_order": "none"}, "notes_on_the_results": {"notes": ["The plasma frequency is 4.19 eV in the ab plane and 2.75 along c, with a root mean square of 3.77. On their own k-mesh, these sums have 0.47 states per eV and atom at the Fermi level.", "The resistivity times λ is 16.1 × 10⁻¹⁶ Ω m² in the ab plane and 33.7 along c, with a harmonic mean of 19.5."]}, "run_times": {"this_property": ["r²SCAN single point with band energies (10 atoms, 196 k-points, bands at 40 k-points): 23 s on 4 vCPUs (AMD EPYC).", "r²SCAN single point with band energies, 6 runs (10 atoms, 196 k-points): from 15 s (bands at 105 k-points) to 41 s (bands at 320 k-points) on 16 vCPUs (AMD EPYC), summing to 3.2 min.", "BoltzTraP2, band interpolation and Boltzmann transport, 4 runs (10 atoms, 5 bands): from 4 s (40 irreducible k-points) to 7 s (228 irreducible k-points) on 4 vCPUs (Intel Xeon), summing to 21 s.", "Together these used 54 vCPU-minutes."]}}